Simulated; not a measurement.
{"formula": "RbScSiO4", "space_group": "P2_1/m", "property": "effective masses", "method": {"name": "r²SCAN without spin–orbit coupling or phonons, as the bare bands' conductivity masses, averaged over each edge's carriers at 300 K", "program": "The DFT code and BoltzTraP2 26.3.1", "known_error": "We have no test on bands as narrow as its holes', whose masses depend strongly on the functional, and whose real carriers often hop as small polarons, while in our tests the electrons' masses of 12 semiconductors were 8% off HSE06's."}, "notes": ["A carrier's mass is the harmonic mean over directions.", "The distance to the next band is the least at one k-point, among the states within 0.1 eV of the edge.", "Values are capped at 50 mₑ. A heavier mass is only rough, and the interpolation's noise can make it far too light.", "Coordinates of k are in the reciprocal axes of the conventional cell.", "The remaining notes are on the crystal's structure and ground state.", "The gap in r²SCAN is typically 20 to 30% too narrow, by our tests."], "structure": {"cell": {"a": 5.273, "b": 5.561, "c": 7.541, "beta": 109.46}, "sites": [["Rb", "2e", 0.1932, 0.25, 0.4375], ["Sc", "2e", 0.2965, 0.25, 0.968], ["Si", "2e", 0.7499, 0.25, 0.8518], ["O", "2e", 0.9336, 0.25, 0.7179], ["O", "2e", 0.9702, 0.25, 0.0613], ["O", "4f", 0.4614, 0.5253, 0.1666]], "relaxed_in": "r²SCAN", "starting_structure": "a calculated one from the Alexandria database"}, "values": {"electron_mass_mₑ": 2.3, "electron_masses_by_direction_mₑ": {"along b": 1.5, "at 2° from c": 1.9, "at 2° from the normal to the bc plane": 14}, "electron_density_of_states_mass_mₑ": 2.5, "effective_density_of_conduction_states_at_300_K_per_cm3": 1e+20, "conduction_bottom_at": "Γ", "distance_to_the_next_conduction_band_eV": 0.22, "hole_mass_mₑ": 3.4, "hole_masses_by_direction_mₑ": {"along b": 1.2, "at 8° from a": 36, "at 8° from the normal to the ab plane": "over 50"}, "hole_density_of_states_mass_mₑ": 9.4, "effective_density_of_valence_states_at_300_K_per_cm3": 7.3e+20, "valence_top_at": "near k = (0.33, 0, −0.33)", "distance_to_the_next_valence_band_eV": 0.14}, "ground_state": {"method": "r²SCAN", "program": "dft", "energy_above_hull_meV_per_atom": 69, "magnetic_order": "none"}, "notes_on_the_results": {"notes": ["Holes, whose edge lies at a point near k = (0.33, 0, −0.33): 1.20 mₑ along b, 36.3 at 8° from a and 150 at 8° from the normal to the ab plane, with a harmonic mean of 3.45. Their density-of-states mass, with all bands and valleys, is 9.45 mₑ. At the edge's own wavevector, the next band lies 0.27 eV lower. Among the states within 0.1 eV of the edge, that vertical distance falls to about 0.14 eV."]}, "run_times": {"this_property": ["r²SCAN single point with band energies, 5 runs (14 atoms, 54 k-points): from 8 s to 17 s (both of those: bands at 320 k-points) on 16 vCPUs, summing to 65 s.", "r²SCAN single point with band energies (14 atoms, 54 k-points, bands at 1 k-point): 8 s on 4 vCPUs (Intel Xeon).", "BoltzTraP2, band interpolation and Boltzmann transport (14 atoms, 5 bands, 584 irreducible k-points): 6 s on 4 vCPUs (AMD EPYC).", "Together these used 18 vCPU-minutes."]}}